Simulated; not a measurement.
{"series": "on Si(100)-(2×1), with one OH and one H on each dimer, and every OH on the same side of the row: MCl₃ binds at O–H and loses Cl as HCl", "what_changes": "the central atom M", "about": "These values are gathered from the members' own records, and the series may have further members that aren't given here. A pair of members is compared in the methods that have both. The methods disagree on it if two put it in opposite orders, each by more than any stated margin, and it's otherwise too close to tell if one is within that margin. Signs are counted likewise. A percentage is null where the mean size is within the margin. Agreement between methods doesn't show that they're right.", "quantities": [{"quantity": "the barrier from the lowest earlier minimum on the surface to the saddle, in eV", "methods_and_checks": ["Plane-wave PAW DFT on slabs in VASP 6.6.1, with no zero-point terms. A learned potential proposed the structures, r²SCAN+rVV10 converged them, and any other method is a single point on those. This sort of step missed our check against measurements. Against 4 measured apparent activation energies, of silanes with silica's OH and of water with Al–CH₃, with zero-point terms added, r²SCAN+rVV10 was off by 0.27 eV on average (31% of their mean size), and too low in 2. On the same structures the error was 0.26 eV (30%) in HSE06-D3(BJ), 0.28 eV (33%) in rev-vdW-DF2, 0.48 eV (56%) in RPBE. Of 5 differences over 0.3 eV between those cases, r²SCAN+rVV10 had the right sign in 3, and was off by 0.45 eV (55%) on average. One reference was measured in supercritical CO₂, and one is our slope through two measured rates. No barrier of a metal precursor, or on a nitride, was checked. As a rough test of energies, one molecule's ligand exchanges in r²SCAN+rVV10 released this share of a whole cycle's measured heat, which includes the film's condensation: 72% for Al₂O₃. These checks, and any counts of repeated searches, are from calculations in our DFT code, another code. On our DFT code's structures for 81 cases, VASP's barriers and energies differed from that code's by a mean 0.016 eV in r²SCAN+rVV10 (1.4% of their mean size), by 0.009 eV or less in HSE06-D3(BJ) and RPBE (under 1%), and by 0.031 eV in rev-vdW-DF2 (3%). In the 38 quickest of 64 cases that were repeated whole, r²SCAN+rVV10's values differed by a median 0.013 eV (1%). But three of those searches ended with another path or site, and had values up to fourfold, or 1.5 eV, apart. RPBE has no dispersion term, so can put a state that dispersion binds, as it does a large adsorbed molecule, far too high. The methods' agreement is therefore also counted without it. A value “on a cluster” is a hybrid's on the slab, corrected to the named method on a cluster that is cut from it, and so isn't independent of that hybrid's."], "members": [{"member": "Al (monomer)", "r²SCAN+rVV10": 0.96, "CCSD(T) on a cluster": 1.07, "HSE06-D3(BJ)": 0.98, "rev-vdW-DF2": 0.91, "RPBE": 0.77, "ωB97M-V on a cluster": 1.02}, {"member": "B", "r²SCAN+rVV10": 0.98, "CCSD(T) on a cluster": 1.15, "HSE06-D3(BJ)": 1.04, "rev-vdW-DF2": 0.96, "RPBE": 0.8, "ωB97M-V on a cluster": 1.12}], "agreement": {"margin": 0.03, "all methods but CCSD(T) on a cluster and RPBE and ωB97M-V on a cluster": {"on_each_member's_sign": {"agree": 2, "disagree": 0}, "on_each_pair's_order": {"agree": 0, "disagree": 0, "too_close_to_tell": 1}}, "all methods": {"on_each_member's_sign": {"agree": 2, "disagree": 0}, "on_each_pair's_order": {"agree": 0, "disagree": 0, "too_close_to_tell": 1}}, "HSE06-D3(BJ) against r²SCAN+rVV10": {"on_each_member's_sign": {"agree": 2, "disagree": 0}, "on_each_pair's_order": {"agree": 0, "disagree": 0, "too_close_to_tell": 1}, "mean_difference": 0.04, "mean_absolute_difference_as_percent_of_the_mean_size": 4.1, "mean_absolute_difference_in_changes_between_members_as_percent_of_their_mean_size": null}, "rev-vdW-DF2 against r²SCAN+rVV10": {"on_each_member's_sign": {"agree": 2, "disagree": 0}, "on_each_pair's_order": {"agree": 0, "disagree": 0, "too_close_to_tell": 1}, "mean_difference": -0.035, "mean_absolute_difference_as_percent_of_the_mean_size": 3.6, "mean_absolute_difference_in_changes_between_members_as_percent_of_their_mean_size": null}, "CCSD(T) on a cluster against r²SCAN+rVV10": {"on_each_member's_sign": {"agree": 2, "disagree": 0}, "on_each_pair's_order": {"agree": 0, "disagree": 0, "too_close_to_tell": 1}, "mean_difference": 0.14, "mean_absolute_difference_as_percent_of_the_mean_size": 14.4, "mean_absolute_difference_in_changes_between_members_as_percent_of_their_mean_size": null}, "RPBE against r²SCAN+rVV10": {"on_each_member's_sign": {"agree": 2, "disagree": 0}, "on_each_pair's_order": {"agree": 0, "disagree": 0, "too_close_to_tell": 1}, "mean_difference": -0.185, "mean_absolute_difference_as_percent_of_the_mean_size": 19.1, "mean_absolute_difference_in_changes_between_members_as_percent_of_their_mean_size": null}, "ωB97M-V on a cluster against r²SCAN+rVV10": {"on_each_member's_sign": {"agree": 2, "disagree": 0}, "on_each_pair's_order": {"agree": 0, "disagree": 0, "too_close_to_tell": 1}, "mean_difference": 0.1, "mean_absolute_difference_as_percent_of_the_mean_size": 10.3, "mean_absolute_difference_in_changes_between_members_as_percent_of_their_mean_size": null}}}, {"quantity": "the largest rise on the whole way from the reactants to the products, any desorption included, in eV", "methods_and_checks": ["Plane-wave PAW DFT on slabs in VASP 6.6.1, with no zero-point terms. A learned potential proposed the structures, r²SCAN+rVV10 converged them, and any other method is a single point on those. This sort of step missed our check against measurements. Against 4 measured apparent activation energies, of silanes with silica's OH and of water with Al–CH₃, with zero-point terms added, r²SCAN+rVV10 was off by 0.27 eV on average (31% of their mean size), and too low in 2. On the same structures the error was 0.26 eV (30%) in HSE06-D3(BJ), 0.28 eV (33%) in rev-vdW-DF2, 0.48 eV (56%) in RPBE. Of 5 differences over 0.3 eV between those cases, r²SCAN+rVV10 had the right sign in 3, and was off by 0.45 eV (55%) on average. One reference was measured in supercritical CO₂, and one is our slope through two measured rates. No barrier of a metal precursor, or on a nitride, was checked. As a rough test of energies, one molecule's ligand exchanges in r²SCAN+rVV10 released this share of a whole cycle's measured heat, which includes the film's condensation: 72% for Al₂O₃. These checks, and any counts of repeated searches, are from calculations in our DFT code, another code. On our DFT code's structures for 81 cases, VASP's barriers and energies differed from that code's by a mean 0.016 eV in r²SCAN+rVV10 (1.4% of their mean size), by 0.009 eV or less in HSE06-D3(BJ) and RPBE (under 1%), and by 0.031 eV in rev-vdW-DF2 (3%). In the 38 quickest of 64 cases that were repeated whole, r²SCAN+rVV10's values differed by a median 0.013 eV (1%). But three of those searches ended with another path or site, and had values up to fourfold, or 1.5 eV, apart. RPBE has no dispersion term, so can put a state that dispersion binds, as it does a large adsorbed molecule, far too high. The methods' agreement is therefore also counted without it. A value “on a cluster” is a hybrid's on the slab, corrected to the named method on a cluster that is cut from it, and so isn't independent of that hybrid's."], "members": [{"member": "Al (monomer)", "r²SCAN+rVV10": 0.96, "CCSD(T) on a cluster": 1.07, "HSE06-D3(BJ)": 0.98, "rev-vdW-DF2": 0.91, "RPBE": 0.77, "ωB97M-V on a cluster": 1.02}, {"member": "B", "r²SCAN+rVV10": 0.98, "CCSD(T) on a cluster": 1.15, "HSE06-D3(BJ)": 1.04, "rev-vdW-DF2": 0.96, "RPBE": 0.91, "ωB97M-V on a cluster": 1.12}], "agreement": {"margin": 0.03, "all methods but CCSD(T) on a cluster and RPBE and ωB97M-V on a cluster": {"on_each_member's_sign": {"agree": 2, "disagree": 0}, "on_each_pair's_order": {"agree": 0, "disagree": 0, "too_close_to_tell": 1}}, "all methods": {"on_each_member's_sign": {"agree": 2, "disagree": 0}, "on_each_pair's_order": {"agree": 0, "disagree": 0, "too_close_to_tell": 1}}, "HSE06-D3(BJ) against r²SCAN+rVV10": {"on_each_member's_sign": {"agree": 2, "disagree": 0}, "on_each_pair's_order": {"agree": 0, "disagree": 0, "too_close_to_tell": 1}, "mean_difference": 0.04, "mean_absolute_difference_as_percent_of_the_mean_size": 4.1, "mean_absolute_difference_in_changes_between_members_as_percent_of_their_mean_size": null}, "rev-vdW-DF2 against r²SCAN+rVV10": {"on_each_member's_sign": {"agree": 2, "disagree": 0}, "on_each_pair's_order": {"agree": 0, "disagree": 0, "too_close_to_tell": 1}, "mean_difference": -0.035, "mean_absolute_difference_as_percent_of_the_mean_size": 3.6, "mean_absolute_difference_in_changes_between_members_as_percent_of_their_mean_size": null}, "CCSD(T) on a cluster against r²SCAN+rVV10": {"on_each_member's_sign": {"agree": 2, "disagree": 0}, "on_each_pair's_order": {"agree": 0, "disagree": 0, "too_close_to_tell": 1}, "mean_difference": 0.14, "mean_absolute_difference_as_percent_of_the_mean_size": 14.4, "mean_absolute_difference_in_changes_between_members_as_percent_of_their_mean_size": null}, "RPBE against r²SCAN+rVV10": {"on_each_member's_sign": {"agree": 2, "disagree": 0}, "on_each_pair's_order": {"agree": 0, "disagree": 0, "too_close_to_tell": 1}, "mean_difference": -0.13, "mean_absolute_difference_as_percent_of_the_mean_size": 13.4, "mean_absolute_difference_in_changes_between_members_as_percent_of_their_mean_size": null}, "ωB97M-V on a cluster against r²SCAN+rVV10": {"on_each_member's_sign": {"agree": 2, "disagree": 0}, "on_each_pair's_order": {"agree": 0, "disagree": 0, "too_close_to_tell": 1}, "mean_difference": 0.1, "mean_absolute_difference_as_percent_of_the_mean_size": 10.3, "mean_absolute_difference_in_changes_between_members_as_percent_of_their_mean_size": null}}}, {"quantity": "the saddle's energy from the gas, in eV", "methods_and_checks": ["Plane-wave PAW DFT on slabs in VASP 6.6.1, with no zero-point terms. A learned potential proposed the structures, r²SCAN+rVV10 converged them, and any other method is a single point on those. This sort of step missed our check against measurements. Against 4 measured apparent activation energies, of silanes with silica's OH and of water with Al–CH₃, with zero-point terms added, r²SCAN+rVV10 was off by 0.27 eV on average (31% of their mean size), and too low in 2. On the same structures the error was 0.26 eV (30%) in HSE06-D3(BJ), 0.28 eV (33%) in rev-vdW-DF2, 0.48 eV (56%) in RPBE. Of 5 differences over 0.3 eV between those cases, r²SCAN+rVV10 had the right sign in 3, and was off by 0.45 eV (55%) on average. One reference was measured in supercritical CO₂, and one is our slope through two measured rates. No barrier of a metal precursor, or on a nitride, was checked. As a rough test of energies, one molecule's ligand exchanges in r²SCAN+rVV10 released this share of a whole cycle's measured heat, which includes the film's condensation: 72% for Al₂O₃. These checks, and any counts of repeated searches, are from calculations in our DFT code, another code. On our DFT code's structures for 81 cases, VASP's barriers and energies differed from that code's by a mean 0.016 eV in r²SCAN+rVV10 (1.4% of their mean size), by 0.009 eV or less in HSE06-D3(BJ) and RPBE (under 1%), and by 0.031 eV in rev-vdW-DF2 (3%). In the 38 quickest of 64 cases that were repeated whole, r²SCAN+rVV10's values differed by a median 0.013 eV (1%). But three of those searches ended with another path or site, and had values up to fourfold, or 1.5 eV, apart. RPBE has no dispersion term, so can put a state that dispersion binds, as it does a large adsorbed molecule, far too high. The methods' agreement is therefore also counted without it. A value “on a cluster” is a hybrid's on the slab, corrected to the named method on a cluster that is cut from it, and so isn't independent of that hybrid's."], "members": [{"member": "Al (monomer)", "r²SCAN+rVV10": -1.07, "CCSD(T) on a cluster": -0.99, "HSE06-D3(BJ)": -1.08, "rev-vdW-DF2": -1.0, "RPBE": -0.03, "ωB97M-V on a cluster": -1.06}, {"member": "B", "r²SCAN+rVV10": -0.07, "CCSD(T) on a cluster": 0.05, "HSE06-D3(BJ)": -0.08, "rev-vdW-DF2": -0.09, "RPBE": 0.91, "ωB97M-V on a cluster": -0.03}], "agreement": {"margin": 0.03, "all methods but CCSD(T) on a cluster and RPBE and ωB97M-V on a cluster": {"on_each_member's_sign": {"agree": 2, "disagree": 0}, "on_each_pair's_order": {"agree": 1, "disagree": 0}}, "all methods": {"on_each_member's_sign": {"agree": 0, "disagree": 1, "too_close_to_tell": 1}, "on_each_pair's_order": {"agree": 1, "disagree": 0}}, "HSE06-D3(BJ) against r²SCAN+rVV10": {"on_each_member's_sign": {"agree": 2, "disagree": 0}, "on_each_pair's_order": {"agree": 1, "disagree": 0}, "mean_difference": -0.01, "mean_absolute_difference_as_percent_of_the_mean_size": 1.8, "mean_absolute_difference_in_changes_between_members_as_percent_of_their_mean_size": 0.0}, "rev-vdW-DF2 against r²SCAN+rVV10": {"on_each_member's_sign": {"agree": 2, "disagree": 0}, "on_each_pair's_order": {"agree": 1, "disagree": 0}, "mean_difference": 0.025, "mean_absolute_difference_as_percent_of_the_mean_size": 7.9, "mean_absolute_difference_in_changes_between_members_as_percent_of_their_mean_size": 9.0}, "CCSD(T) on a cluster against r²SCAN+rVV10": {"on_each_member's_sign": {"agree": 1, "disagree": 1}, "on_each_pair's_order": {"agree": 1, "disagree": 0}, "mean_difference": 0.1, "mean_absolute_difference_as_percent_of_the_mean_size": 17.5, "mean_absolute_difference_in_changes_between_members_as_percent_of_their_mean_size": 4.0}, "RPBE against r²SCAN+rVV10": {"on_each_member's_sign": {"agree": 0, "disagree": 1, "too_close_to_tell": 1}, "on_each_pair's_order": {"agree": 1, "disagree": 0}, "mean_difference": 1.01, "mean_absolute_difference_as_percent_of_the_mean_size": 177.2, "mean_absolute_difference_in_changes_between_members_as_percent_of_their_mean_size": 6.0}, "ωB97M-V on a cluster against r²SCAN+rVV10": {"on_each_member's_sign": {"agree": 1, "disagree": 0, "too_close_to_tell": 1}, "on_each_pair's_order": {"agree": 1, "disagree": 0}, "mean_difference": 0.025, "mean_absolute_difference_as_percent_of_the_mean_size": 4.4, "mean_absolute_difference_in_changes_between_members_as_percent_of_their_mean_size": 3.0}}}, {"quantity": "the adsorption energy, in eV", "methods_and_checks": ["Plane-wave PAW DFT on slabs in VASP 6.6.1, with no zero-point terms. A learned potential proposed the structures, r²SCAN+rVV10 converged them, and any other method is a single point on those. This sort of step missed our check against measurements. Against 4 measured apparent activation energies, of silanes with silica's OH and of water with Al–CH₃, with zero-point terms added, r²SCAN+rVV10 was off by 0.27 eV on average (31% of their mean size), and too low in 2. On the same structures the error was 0.26 eV (30%) in HSE06-D3(BJ), 0.28 eV (33%) in rev-vdW-DF2, 0.48 eV (56%) in RPBE. Of 5 differences over 0.3 eV between those cases, r²SCAN+rVV10 had the right sign in 3, and was off by 0.45 eV (55%) on average. One reference was measured in supercritical CO₂, and one is our slope through two measured rates. No barrier of a metal precursor, or on a nitride, was checked. As a rough test of energies, one molecule's ligand exchanges in r²SCAN+rVV10 released this share of a whole cycle's measured heat, which includes the film's condensation: 72% for Al₂O₃. These checks, and any counts of repeated searches, are from calculations in our DFT code, another code. On our DFT code's structures for 81 cases, VASP's barriers and energies differed from that code's by a mean 0.016 eV in r²SCAN+rVV10 (1.4% of their mean size), by 0.009 eV or less in HSE06-D3(BJ) and RPBE (under 1%), and by 0.031 eV in rev-vdW-DF2 (3%). In the 38 quickest of 64 cases that were repeated whole, r²SCAN+rVV10's values differed by a median 0.013 eV (1%). But three of those searches ended with another path or site, and had values up to fourfold, or 1.5 eV, apart. RPBE has no dispersion term, so can put a state that dispersion binds, as it does a large adsorbed molecule, far too high. The methods' agreement is therefore also counted without it. A value “on a cluster” is a hybrid's on the slab, corrected to the named method on a cluster that is cut from it, and so isn't independent of that hybrid's."], "members": [{"member": "Al (monomer)", "r²SCAN+rVV10": -2.03, "CCSD(T) on a cluster": -2.05, "HSE06-D3(BJ)": -2.06, "rev-vdW-DF2": -1.91, "RPBE": -0.79, "ωB97M-V on a cluster": -2.08}, {"member": "B", "r²SCAN+rVV10": -1.05, "CCSD(T) on a cluster": -1.1, "HSE06-D3(BJ)": -1.12, "rev-vdW-DF2": -1.05, "RPBE": 0.11, "ωB97M-V on a cluster": -1.15}], "agreement": {"margin": 0.03, "all methods but CCSD(T) on a cluster and RPBE and ωB97M-V on a cluster": {"on_each_member's_sign": {"agree": 2, "disagree": 0}, "on_each_pair's_order": {"agree": 1, "disagree": 0}}, "all methods": {"on_each_member's_sign": {"agree": 1, "disagree": 1}, "on_each_pair's_order": {"agree": 1, "disagree": 0}}, "HSE06-D3(BJ) against r²SCAN+rVV10": {"on_each_member's_sign": {"agree": 2, "disagree": 0}, "on_each_pair's_order": {"agree": 1, "disagree": 0}, "mean_difference": -0.05, "mean_absolute_difference_as_percent_of_the_mean_size": 3.2, "mean_absolute_difference_in_changes_between_members_as_percent_of_their_mean_size": 4.1}, "rev-vdW-DF2 against r²SCAN+rVV10": {"on_each_member's_sign": {"agree": 2, "disagree": 0}, "on_each_pair's_order": {"agree": 1, "disagree": 0}, "mean_difference": 0.06, "mean_absolute_difference_as_percent_of_the_mean_size": 3.9, "mean_absolute_difference_in_changes_between_members_as_percent_of_their_mean_size": 12.2}, "CCSD(T) on a cluster against r²SCAN+rVV10": {"on_each_member's_sign": {"agree": 2, "disagree": 0}, "on_each_pair's_order": {"agree": 1, "disagree": 0}, "mean_difference": -0.035, "mean_absolute_difference_as_percent_of_the_mean_size": 2.3, "mean_absolute_difference_in_changes_between_members_as_percent_of_their_mean_size": 3.1}, "RPBE against r²SCAN+rVV10": {"on_each_member's_sign": {"agree": 1, "disagree": 1}, "on_each_pair's_order": {"agree": 1, "disagree": 0}, "mean_difference": 1.2, "mean_absolute_difference_as_percent_of_the_mean_size": 77.9, "mean_absolute_difference_in_changes_between_members_as_percent_of_their_mean_size": 8.2}, "ωB97M-V on a cluster against r²SCAN+rVV10": {"on_each_member's_sign": {"agree": 2, "disagree": 0}, "on_each_pair's_order": {"agree": 1, "disagree": 0}, "mean_difference": -0.075, "mean_absolute_difference_as_percent_of_the_mean_size": 4.9, "mean_absolute_difference_in_changes_between_members_as_percent_of_their_mean_size": 5.1}}}, {"quantity": "the reaction energy, in eV", "methods_and_checks": ["Plane-wave PAW DFT on slabs in VASP 6.6.1, with no zero-point terms. A learned potential proposed the structures, r²SCAN+rVV10 converged them, and any other method is a single point on those. This sort of step missed our check against measurements. Against 4 measured apparent activation energies, of silanes with silica's OH and of water with Al–CH₃, with zero-point terms added, r²SCAN+rVV10 was off by 0.27 eV on average (31% of their mean size), and too low in 2. On the same structures the error was 0.26 eV (30%) in HSE06-D3(BJ), 0.28 eV (33%) in rev-vdW-DF2, 0.48 eV (56%) in RPBE. Of 5 differences over 0.3 eV between those cases, r²SCAN+rVV10 had the right sign in 3, and was off by 0.45 eV (55%) on average. One reference was measured in supercritical CO₂, and one is our slope through two measured rates. No barrier of a metal precursor, or on a nitride, was checked. As a rough test of energies, one molecule's ligand exchanges in r²SCAN+rVV10 released this share of a whole cycle's measured heat, which includes the film's condensation: 72% for Al₂O₃. These checks, and any counts of repeated searches, are from calculations in our DFT code, another code. On our DFT code's structures for 81 cases, VASP's barriers and energies differed from that code's by a mean 0.016 eV in r²SCAN+rVV10 (1.4% of their mean size), by 0.009 eV or less in HSE06-D3(BJ) and RPBE (under 1%), and by 0.031 eV in rev-vdW-DF2 (3%). In the 38 quickest of 64 cases that were repeated whole, r²SCAN+rVV10's values differed by a median 0.013 eV (1%). But three of those searches ended with another path or site, and had values up to fourfold, or 1.5 eV, apart. RPBE has no dispersion term, so can put a state that dispersion binds, as it does a large adsorbed molecule, far too high. The methods' agreement is therefore also counted without it. A value “on a cluster” is a hybrid's on the slab, corrected to the named method on a cluster that is cut from it, and so isn't independent of that hybrid's."], "members": [{"member": "Al (monomer)", "r²SCAN+rVV10": -1.1, "CCSD(T) on a cluster": -1.24, "HSE06-D3(BJ)": -1.14, "rev-vdW-DF2": -1.03, "RPBE": -0.45, "ωB97M-V on a cluster": -1.21}, {"member": "B", "r²SCAN+rVV10": -0.69, "CCSD(T) on a cluster": -0.79, "HSE06-D3(BJ)": -0.73, "rev-vdW-DF2": -0.68, "RPBE": -0.31, "ωB97M-V on a cluster": -0.78}], "agreement": {"margin": 0.03, "all methods but CCSD(T) on a cluster and RPBE and ωB97M-V on a cluster": {"on_each_member's_sign": {"agree": 2, "disagree": 0}, "on_each_pair's_order": {"agree": 1, "disagree": 0}}, "all methods": {"on_each_member's_sign": {"agree": 2, "disagree": 0}, "on_each_pair's_order": {"agree": 1, "disagree": 0}}, "HSE06-D3(BJ) against r²SCAN+rVV10": {"on_each_member's_sign": {"agree": 2, "disagree": 0}, "on_each_pair's_order": {"agree": 1, "disagree": 0}, "mean_difference": -0.04, "mean_absolute_difference_as_percent_of_the_mean_size": 4.5, "mean_absolute_difference_in_changes_between_members_as_percent_of_their_mean_size": 0.0}, "rev-vdW-DF2 against r²SCAN+rVV10": {"on_each_member's_sign": {"agree": 2, "disagree": 0}, "on_each_pair's_order": {"agree": 1, "disagree": 0}, "mean_difference": 0.04, "mean_absolute_difference_as_percent_of_the_mean_size": 4.5, "mean_absolute_difference_in_changes_between_members_as_percent_of_their_mean_size": 14.6}, "CCSD(T) on a cluster against r²SCAN+rVV10": {"on_each_member's_sign": {"agree": 2, "disagree": 0}, "on_each_pair's_order": {"agree": 1, "disagree": 0}, "mean_difference": -0.12, "mean_absolute_difference_as_percent_of_the_mean_size": 13.4, "mean_absolute_difference_in_changes_between_members_as_percent_of_their_mean_size": 9.8}, "RPBE against r²SCAN+rVV10": {"on_each_member's_sign": {"agree": 2, "disagree": 0}, "on_each_pair's_order": {"agree": 1, "disagree": 0}, "mean_difference": 0.515, "mean_absolute_difference_as_percent_of_the_mean_size": 57.5, "mean_absolute_difference_in_changes_between_members_as_percent_of_their_mean_size": 65.9}, "ωB97M-V on a cluster against r²SCAN+rVV10": {"on_each_member's_sign": {"agree": 2, "disagree": 0}, "on_each_pair's_order": {"agree": 1, "disagree": 0}, "mean_difference": -0.1, "mean_absolute_difference_as_percent_of_the_mean_size": 11.2, "mean_absolute_difference_in_changes_between_members_as_percent_of_their_mean_size": 4.9}}}]}